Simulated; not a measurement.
{"material": "Fm-3m YSe(100) on Pm-3m ScRh₃(100)", "family": "joints between two conductors", "design": {"substrate": "ScRh3", "film": "YSe", "fit": 1}, "method": "One abrupt interface between two stoichiometric slabs in vacuum, at 0 K, with the film strained to the substrate. Indices are on the axes of each space group's standard setting. Each crystal was relaxed beforehand in r²SCAN+rVV10 in VASP. The learned potential PET-MAD ranked its faces and endings, and with D3 chose the arrangement, and but for magnetic metals and some other magnets set the film's thinning and inner displacements and each slab's far face, which DFT holds as they are. r²SCAN+rVV10 in our DFT code (PAW, 480 eV, dipole correction) relaxed up to 6 Å on each side of the interface, and the same atoms of each slab alone, for up to three pairs of endings. The values are those of the pair with the highest work of separation less the cost of its two cuts, which is the potential's less what the bare slabs gain in DFT.", "check_against_measurements": {"summary": "The works were compared with published values for 30 pairs. The 6 pairs of solid elements, whose values rest on estimated surface energies, were 0.27 J/m² off (root mean square), but the 24 of a metal on a carbide, nitride or boride, mostly measured as liquid drops and then raised by 28% (the median by which the solid metals' calculated surface energies exceed their liquids' measured surface tensions), were 1.3 J/m² too high on average, and their differences hardly beat predicting none (1.15 against 1.26 J/m²). The work functions of 41 faces, nearly all of elements, were 0.31 eV off, and 0.11 eV too low on average. Works between other compounds, and the distance, are unchecked. About a fifth of the library was added after this comparison: most of its magnets, ordered alloys and semimetals, every crystal of over 24 atoms, and those with Pr, Nd or a noble gas.", "properties": {"work of separation": {"bar": "missed, with an error in a change of 1.18 J/m², against a bar of 0.45 and 1.44 for predicting no change", "least_change_taken_as_resolved": "1.45 J/m²"}, "contact potential": {"bar": "missed, with an error in a change of 0.41 eV, against a bar of 0.30 and 0.82 for predicting no change", "least_change_taken_as_resolved": "0.45 eV"}}}, "warnings": ["Nothing tests how far the two crystals would react in time, or whether this interface could be grown. Other faces, endings or oxygen contents can give very different values."], "substrate": {"formula": "ScRh3", "space_group": "Pm-3m", "lattice_lengths_A": [3.891, 3.891, 3.891], "face": "(100)", "cells_in_the_ending": 1, "outer_planes_before_relaxing": "Rh₂, ScRh at 1.9 Å", "on_the_relaxed_bare_face": "each element's outermost atom lies at a depth of 0.0 Å for Rh and 1.9 Å for Sc", "bare_work_function_eV": 4.92}, "film": {"formula": "YSe", "space_group": "Fm-3m", "lattice_lengths_A": [5.742, 5.742, 5.742], "face": "(100)", "cells_in_the_ending": 1, "outer_planes_before_relaxing": "YSe, YSe at 2.9 Å", "on_the_relaxed_bare_face": "each element's outermost atom lies at a depth of 0.0 Å for Se and 0.7 Å for Y", "note": "The lattice lengths are the unstrained crystal's, and the bare levels the strained film's.", "bare_work_function_eV": 3.13}, "fit": "1 cell of YSe(100) on 1 of ScRh₃(100), with [01-1] along [010], in 15.1 Å² and 22 atoms; the film is strained by −4.2% and −4.2% in the plane and +0.6% along its normal", "values": {"work_of_separation_J_per_m2": 3.22, "shortest_distance_across_A": 2.89, "contact_potential_eV": -1.79}, "standard_errors": {}, "definitions": {"work_of_separation_J_per_m2": "The energy to part the interface into two relaxed slabs, with the film still strained.", "shortest_distance_across_A": "The shortest distance between an atom of the substrate and one of the film.", "contact_potential_eV": "The film's work function less the substrate's, on the bare faces that join."}, "search": ["the learned potential PET-MAD, with D3's dispersion, relaxed 32 placings of 2 pairs of endings, and has a work of separation of 3.32 J/m² for this one", "ScRh₃ ends, before relaxing and in one cell of its face, in Rh₂, ScRh at 1.9 Å", "YSe ends, before relaxing and in one cell of its face, in YSe, YSe at 2.9 Å"], "other_endings": ["in the same DFT with ScRh₃ ending in ScRh, Rh₂ at 1.9 Å, which ranks 0.74 J/m² behind: contact potential −1.29 eV and work of separation 2.45 J/m², with a bare work function of 4.42 eV for ScRh₃ and Y–Rh nearest across (its joined cell's furthest atom, of Y, moved 0.65 Å)"], "bonding": "shortest distance across 2.89 Å (Y–Rh, the film's atom first); contacts within 1.17 times their covalent radii and 0.7 Å of both atoms' shortest: Y–Rh 26.4 per nm² at 2.89 Å", "structure": {"cell_A": [[3.891, 0.0, 0.0], [0.0, 3.891, 0.0], [0.0, 0.0, 38.4]], "symbols": "Sc Rh Rh Rh Sc Rh Rh Rh Sc Rh Rh Rh Y Se Y Se Y Se Y Se Y Se", "substrate_atoms": 12, "positions_from_the_learned_potential_A": [[0.0, 0.0, 6.88], [1.95, 1.95, 6.91], [0.0, 1.95, 8.79], [1.95, 3.89, 8.79], [3.89, 0.0, 10.74], [1.94, 1.95, 10.72], [3.89, 1.95, 12.67], [1.95, 3.89, 12.67], [0.0, 0.0, 14.55], [1.95, 1.95, 14.65], [0.0, 1.95, 16.49], [1.95, 0.0, 16.49], [0.01, 3.89, 31.0], [1.95, 1.94, 31.52], [1.95, 1.94, 28.49], [0.01, 3.88, 28.25], [0.01, 3.89, 25.46], [1.95, 1.94, 25.46], [1.95, 1.94, 22.55], [0.0, 3.89, 22.53], [3.89, 3.89, 18.63], [1.94, 1.94, 19.73]], "relaxed_positions_A": [[0.0, 0.0, 6.88], [1.95, 1.95, 6.91], [0.0, 1.95, 8.79], [1.95, 3.89, 8.79], [3.89, 0.0, 10.74], [1.94, 1.95, 10.72], [3.89, 1.95, 12.66], [1.94, 3.89, 12.66], [-0.0, 0.0, 14.57], [1.95, 1.95, 14.6], [0.0, 1.95, 16.5], [1.94, 0.0, 16.5], [0.0, 3.89, 31.05], [1.95, 1.94, 31.57], [1.95, 1.94, 28.54], [0.0, 3.88, 28.29], [0.0, 3.89, 25.51], [1.95, 1.94, 25.51], [1.95, 1.94, 22.58], [0.0, 3.89, 22.58], [3.89, 3.89, 18.64], [1.94, 1.94, 19.76]], "largest_force_eV_per_A": 0.04}, "run_times": ["structure search with the learned potential PET-MAD and D3 (22 atoms): 101 s on 16 vCPUs (AMD EPYC).", "r²SCAN+rVV10 relaxation of a slab in our DFT code, 5 runs (10 to 22 atoms): 19 to 55 s each on 16 vCPUs (AMD EPYC, Intel Xeon).", "r²SCAN+rVV10 single point of a slab in our DFT code, 5 runs (10 to 22 atoms): 10 to 22 s each on 16 vCPUs (AMD EPYC)."]}